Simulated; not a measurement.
{"formula": "BaCrO4", "space_group": "Pnma", "property": "the elastic constants, and the bulk, shear and Young's moduli", "method": {"name": "small strains, starting from the crystal as relaxed in optB88-vdW", "program": "VASP 6.6.1", "run_in": "optB88-vdW", "as_run": ["VASP strained the relaxed crystal, in optB88-vdW."], "in_general": "The cell is strained slightly along each independent direction, its atoms are relaxed, and the elastic constants are read from the stresses, in the ground state's own method and magnetic order. The moduli are Hill's means for a dense polycrystal at 0 K. They say how a perfect crystal gives at first, and nothing of when it yields or breaks. Our DFT code, VASP or ABINIT gives the forces and stresses, and our own scripts fit the constants to them. Outside our DFT code they also relax the atoms, and they correct VASP's stress for its cutoff."}, "notes": ["VASP strained the relaxed crystal, in optB88-vdW."], "caution": "Some of these results are doubtful; see the notes after them.", "structure": {"cell": {"a": 9.098, "b": 5.545, "c": 7.328}, "sites": [["Ba", "4c", 0.1828, 0.25, 0.1571], ["Cr", "4c", 0.0593, 0.25, 0.693], ["O", "4c", 0.1877, 0.25, 0.5344], ["O", "4c", 0.3918, 0.25, 0.8917], ["O", "8d", 0.0812, 0.0077, 0.8233]], "relaxed_in": "optB88-vdW", "starting_structure": "a calculated one from the Materials Project"}, "values": {"bulk_modulus_in_GPa": 55, "shear_modulus_in_GPa": 14, "Young's_modulus_in_GPa": 38}, "notes_on_the_results": {"notes": ["Elastic constants in GPa (atoms relaxed under strains of about 1%, x along a and y in the plane of a and b): C₁₁ = 92.3, C₁₂ = 49.7, C₁₃ = 38.8, C₂₂ = 73.8, C₂₃ = 25.2, C₃₃ = 106, C₄₄ = 1.8, C₅₅ = 29.6, C₆₆ = 17.7.", "A polycrystal, by Hill's mean: bulk modulus 54.7 GPa, shear modulus 13.7 GPa, Young's modulus 37.8 GPa, Poisson's ratio 0.38. The crystal is so anisotropic that the mean is only a rough guide, since Reuss's and Voigt's bounds put the shear modulus between 6.9 and 20.4 GPa."]}, "run_times": {"this_calculation": ["The learned potential PET-OMat, finite-difference Hessian to precondition DFT's relaxation, 7 runs (24 atoms): 10 to 13 s each on 4 vCPUs (AMD EPYC), summing to 83 s.", "VASP, optB88-vdW relaxation in a fixed cell for the elastic constants, 7 runs (24 atoms, 48 k-points): from 3.1 min (3 steps) to 15 min (6 steps) on 32 vCPUs, summing to 60 min.", "Together these used 32 vCPU-hours."]}}